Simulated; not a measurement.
{"property": "core-level binding energies and their shifts (XPS)", "surface": "bare NiAl(110)", "species": "NO (nitric oxide), adsorbed whole. Its N is bonded to 1 Al and 2 Ni of the surface; its O is bonded to 1 Al of the surface.", "structure_from": "r²SCAN+rVV10 in our DFT code relaxed it, after a search with a learned potential. It's the lowest structure found in which the adsorbate stays whole, and its reactions, which may lead lower, weren't searched for. In that functional it lies at -2.05 eV from the clean slab and the free adsorbate.", "series": ["Core levels after adsorption of light diatomic gases on bare NiAl(110), changing the molecule", "Core levels after adsorption of NO on bare silicides and aluminides, changing the compound"], "slab": "The slab was cut from the bulk crystal, with 4 atomic layers. The lowest 2 are held at the bulk's places. Here its cell has 32 Ni, 32 Al, N and O in all, on 0.92 nm², which makes 1.08 of the added species per nm².", "definition": "A binding energy is the energy that takes one electron out of that atom's core shell, with the other electrons relaxed and the nuclei held, as in the main line of an X-ray photoelectron spectrum (XPS). It counts from the Fermi level. For a shift from a gas, the clean face's work function is added. A shift is this line less the other, so that a positive one is a higher binding energy. Its initial-state part is the change in the depth of the shell's Kohn–Sham level without a hole, and its final-state part is the rest, which is negative where the hole is better screened. Satellites, multiplets and vibrations are left out.", "method": "Plane-wave PAW DFT in VASP 6.6.1, in r²SCAN, RPBE and PBEsol, all on that one structure, with a cutoff of 450 eV, real-space projectors, Gaussian smearing of 0.15 eV, a Γ-centred 3×3 mesh, and the Coulomb kernel cut off across the vacuum. The PAW files are Ni, Al_GW, N_GW and O. Each energy is the difference of two self-consistent total energies, with and without the hole (ΔSCF). The hole is spherical and has no spin, and the rest of the core is frozen. The runs have no spin. The electron goes to the Fermi level. Our own classical correction, for a charge and its mirror image with the calculated dipole, takes out the repulsion of the hole's periodic images. Charges are Bader's, from critic2, and count the hole's own. They're only a rough guide to a shift, since a hole makes its atom's basin swell, and the border between two atoms of one element moves easily. So a species' gain of Bader electrons overstates what the hole draws from the slab, most of all where its atom is bonded to the surface. A bond here is a distance within about 0.4 Å of the sum of two covalent radii.", "scale": "The calculation gives only differences, so each functional is made to match one measured line of each element, which no shift depends on: O 1s at 539.9 eV in H2O gas (as given by Ozaki et al., 2016); N 1s at 405.52 eV in NH3 gas (as given by Jana and Herbert, 2023); Ni 2p3/2 at 852.8 eV from the Fermi level in NiAl (as given by Hsu et al., 1988); Al 2p3/2 at 72.7 eV from the Fermi level in aluminium (as given by Preobrajenski et al., 2021).", "known_errors": "Our lab check was on faces of metals, clean and with atoms or small molecules. r²SCAN missed 19 measured shifts of the substrate's own top atoms by 0.07 eV on average, or 20% of their mean size (RPBE by 0.06 eV and PBEsol by 0.06 eV), and by 0.1 at most, and had the right sign in 15 of the 15 of 0.2 eV or more. It missed 34 binding energies by 0.20 eV on average, or 0.05% (RPBE by 0.26 eV and PBEsol by 0.27 eV), and by 0.7 at most. In a change of those from one species or surface to another it missed by 0.29 eV, or 23% of the changes' mean size. That met our own marks. It had no case like this one, with such a species on this sort of substrate, so these values' errors may be larger. The scale of Al is set in a metallic crystal, and carries over to other materials less well. On such scales r²SCAN's binding energies of gases were off from measurements by -0.1 to +0.1 eV for Sn, -1.2 to -0.3 eV for Ti, -1.1 to -0.3 eV for Cr, +0.3 to +0.4 eV for Fe and +0.2 to +0.9 eV for Co (at most 0.3%), and no other element was tested. A distance between such a line and another element's has that error too, and shifts between like compounds should be surer. On the molecules by which we chose the PAW files, r²SCAN's shifts differed on average from those of all-electron PySCF, whose whole core relaxes, by 0.03 eV for O (2%; 8 molecules; 0.05 eV in the final-state part alone), 0.04 eV for N (1%; 8 molecules; 0.02 eV in the final-state part alone), 0.08 eV for Ni (8%; 3 molecules; 0.23 eV in the final-state part alone) and 0.15 eV for Al (6%; 6 molecules; 0.09 eV in the final-state part alone). In tests on Al, Cu or Ru, a line moved by 0.02 eV on average and 0.07 at most with the holes twice as far apart, at the same coverage (6 holes, in PBEsol); by 0.01 eV on average and 0.02 at most with a finer k-mesh (6 holes, in PBEsol); by 0.04 eV on average and 0.14 at most with a cutoff of 600 eV and exact projectors (6 holes, in r²SCAN). At the top of a tall species the holes' distance moved one by 0.11 eV. No thicker slab of a metal was tested. No shift of a surface species from a free molecule was checked against measurements, and such a one also has the error of the face's vacuum level. The lines are for this coverage, and include the field of the species in the other cells. In three PBEsol tests outside metals, a quarter of the coverage moved a line by 0.14 to 0.37 eV, or 14 to 27% of the species' change to the vacuum level. A line also depends on its structure: bonds 0.02 Å shorter moved one molecule's Hf 4f by 0.22 eV.", "substrate": {"about": "Its own lines are of a hole in a supercell of 128 atoms of the bulk crystal, at the slab's calculated lattice. The scales' crystals have lattices of their own, so even a pure metal's line can differ a little from the one that sets its scale.", "binding_energy_eV": {"Ni 2p3/2": {"r²SCAN": 852.87, "RPBE": 852.87, "PBEsol": 852.87}, "Al 2p3/2": {"r²SCAN": 72.42, "RPBE": 72.48, "PBEsol": 72.46}}, "clean_face's_work_function_eV": {"r²SCAN": 4.83, "RPBE": 4.62, "PBEsol": 4.81}, "work_function_with_the_species_in_r²SCAN_eV": 4.93}, "lines": [{"line": "O 1s", "atom": "O1", "which_is": "O in NO, bonded to N, and to Al of the surface", "atoms_like_it_with_itself": 1, "bond_lengths_ang": {"N": [1.42], "surface Al": [1.84]}, "height_over_the_clean_face's_outermost_heavy_atom_ang": 1.5, "binding_energy_eV": {"r²SCAN": 530.61, "RPBE": 530.65, "PBEsol": 530.82}, "shifts": [{"from": "free H2O's O bonded to 2 H", "eV": {"r²SCAN": -4.47, "RPBE": -4.63, "PBEsol": -4.27}, "initial-state_part_in_r²SCAN_eV": 1.36, "final-state_part_in_r²SCAN_eV": -5.83}], "in_r²SCAN": {"bader_charge_without_and_with_the_hole_e": [-0.83, -0.57], "species'_gain_of_bader_electrons_with_the_hole": 0.7, "correction_for_the_hole's_images_already_included_eV": 0.0}}, {"line": "N 1s", "atom": "N2", "which_is": "N in NO, bonded to O, and to 2 Ni and Al of the surface", "atoms_like_it_with_itself": 1, "bond_lengths_ang": {"O": [1.42], "surface Ni": [1.88, 1.88], "surface Al": [1.93]}, "height_over_the_clean_face's_outermost_heavy_atom_ang": 0.5, "binding_energy_eV": {"r²SCAN": 398.46, "RPBE": 398.53, "PBEsol": 398.77}, "shifts": [{"from": "free NH3's N bonded to 3 H", "eV": {"r²SCAN": -2.24, "RPBE": -2.37, "PBEsol": -1.94}, "initial-state_part_in_r²SCAN_eV": 3.39, "final-state_part_in_r²SCAN_eV": -5.63}], "in_r²SCAN": {"bader_charge_without_and_with_the_hole_e": [-1.01, -0.95], "species'_gain_of_bader_electrons_with_the_hole": 0.78, "correction_for_the_hole's_images_already_included_eV": 0.0}}, {"line": "Ni 2p3/2", "atom": "Ni3", "which_is": "surface Ni bonded to 6 Al and 3 Ni, and to N of the species", "atoms_like_it_with_itself": 2, "bond_lengths_ang": {"Al": [2.3, 2.37, 2.42, 2.57, 2.69, 2.79], "Ni": [2.54, 2.77, 2.84], "species N": [1.88]}, "height_over_the_clean_face's_outermost_heavy_atom_ang": -0.1, "binding_energy_eV": {"r²SCAN": 852.73, "RPBE": 852.72, "PBEsol": 852.72}, "shifts": [{"from": "the substrate's own line", "eV": {"r²SCAN": -0.14, "RPBE": -0.15, "PBEsol": -0.15}, "initial-state_part_in_r²SCAN_eV": -0.01, "final-state_part_in_r²SCAN_eV": -0.13}], "in_r²SCAN": {"bader_charge_without_and_with_the_hole_e": [-1.07, -0.5], "correction_for_the_hole's_images_already_included_eV": 0.0}}, {"line": "Al 2p3/2", "atom": "Al4", "which_is": "surface Al bonded to 6 Ni and 4 Al, and to O of the species", "atoms_like_it_with_itself": 1, "bond_lengths_ang": {"Ni": [2.41, 2.41, 2.6, 2.61, 2.79, 2.79], "Al": [2.94, 2.95, 2.97, 2.99], "species O": [1.84]}, "height_over_the_clean_face's_outermost_heavy_atom_ang": 0.1, "binding_energy_eV": {"r²SCAN": 73.06, "RPBE": 73.08, "PBEsol": 73.05}, "shifts": [{"from": "the substrate's own line", "eV": {"r²SCAN": 0.63, "RPBE": 0.6, "PBEsol": 0.6}, "initial-state_part_in_r²SCAN_eV": 0.58, "final-state_part_in_r²SCAN_eV": 0.05}], "in_r²SCAN": {"bader_charge_without_and_with_the_hole_e": [1.88, 0.7], "correction_for_the_hole's_images_already_included_eV": 0.0}}, {"line": "Al 2p3/2", "atom": "Al5", "which_is": "surface Al bonded to 6 Ni and 4 Al, and to N of the species", "atoms_like_it_with_itself": 1, "bond_lengths_ang": {"Ni": [2.42, 2.42, 2.56, 2.57, 2.69, 2.7], "Al": [2.93, 2.94, 2.95, 2.96], "species N": [1.93]}, "height_over_the_clean_face's_outermost_heavy_atom_ang": 0.1, "binding_energy_eV": {"r²SCAN": 72.94, "RPBE": 72.96, "PBEsol": 72.96}, "shifts": [{"from": "the substrate's own line", "eV": {"r²SCAN": 0.51, "RPBE": 0.48, "PBEsol": 0.5}, "initial-state_part_in_r²SCAN_eV": 0.62, "final-state_part_in_r²SCAN_eV": -0.11}], "in_r²SCAN": {"bader_charge_without_and_with_the_hole_e": [1.74, 0.56], "correction_for_the_hole's_images_already_included_eV": 0.0}}], "agreement_of_the_functionals": {"shifts_whose_sign_they_agree_on": 5, "shifts_whose_sign_they_disagree_on": 0, "their_mean_span": "0.17 eV, or 11% of the shifts' mean size"}, "clean_face's_top_atoms'_binding_energies_in_r²SCAN_eV": ["Al bonded to 6 Ni and 4 Al, 0.0 Å deep: 72.25", "Ni bonded to 6 Al and 4 Ni, 0.2 Å deep: 852.50", "Al bonded to 8 Ni and 6 Al, 2.1 Å deep: 72.27", "Ni bonded to 8 Al and 6 Ni, 2.1 Å deep: 852.83"], "structure": {"about": "In Å, with z along the outward normal. The atoms with lines are numbered, and the rest of the species and the slab's nearest atoms follow.", "cell_ang": [[11.43, 0.0, 0.0], [-5.715, 8.082, 0.0], [0.0, 0.0, 18.0]], "atoms": ["O1 0.00 0.00 0.00", "N2 0.03 0.99 -1.02", "Ni3 -1.75 0.87 -1.62", "Al4 0.03 -1.26 -1.34", "Al5 0.02 2.89 -1.41", "Ni 1.81 0.87 -1.61", "Al -2.87 0.80 -3.62", "Al -2.92 2.92 -1.45", "Ni -1.39 -3.18 -1.68", "Ni 1.44 -3.19 -1.68", "Ni 1.44 4.84 -1.67", "Ni -1.38 4.84 -1.67", "Al -2.92 -1.25 -1.49", "Al 0.03 0.80 -3.47", "Ni -4.29 0.83 -1.68", "Ni -1.38 2.82 -3.55", "Ni 1.43 2.82 -3.55", "Ni 1.43 -1.20 -3.52", "Ni -1.37 -1.20 -3.53", "Al 0.02 4.84 -3.59", "Al 2.97 -1.25 -1.48", "Al 2.98 2.92 -1.46", "Al 0.03 -3.22 -3.59"]}, "run_times": ["the ground state of a slab in VASP, in PBEsol and then RPBE and then r²SCAN (66 atoms): 715 s on 16 vCPUs (AMD EPYC).", "a core hole of a slab in VASP, in PBEsol and then RPBE and then r²SCAN, 5 runs (66 atoms): 648 to 1,096 s each on 16 vCPUs (AMD EPYC)."]}